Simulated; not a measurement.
{"formula": "Nb2Ru3Sn2", "space_group": "R3m", "property": "lattice thermal conductivity", "of": {"temperature_K": 300}, "method": {"name": "the phonons' Boltzmann equation with three-phonon, four-phonon and isotope scattering, and wave-like tunnelling between branches, on forces from r²SCAN", "program": "The DFT code, phono3py 4.13 and FourPhonon 1.3, with our own scripts for the force constants", "known_error": "In our test of r²SCAN near 300 K on 44 crystals that are bonded in three dimensions, it lay typically 13% above single crystals' measured values and 50% above polycrystals', and one in ten was off by a factor of 2."}, "notes": ["The conductivity is a mean over directions, for the perfect lattice as it is at 0 K, whether or not that survives to this temperature.", "The force constants were fitted to the forces in 178 randomly displaced supercells, with Born charges found by perturbation theory with r²SCAN.", "The strongest bonds set the cubic forces' share, which says little of a loosely held atom.", "The carriers' medians are weighted by the heat that each mode carries, and that of the free path needn't be the product of the other two. These medians follow whichever modes still carry the heat, so more scattering can raise them.", "Branches are counted from the lowest at each wavevector.", "The phonons' mesh has 1,521 wavevectors, and a listed mode's share of the heat is that of all its equivalent wavevectors together. The modes nearest Γ also stand for the longer waves that the mesh misses, so their shares, and those of the lowest frequencies, depend on the mesh.", "Tunnelling between branches is in the conductivity, and is left out of the shares of the heat and of the medians.", "The grains' walls are taken to scatter every phonon. The values by axis within one grain include tunnelling.", "The crystal is taken as perfectly ordered, and any mixing of its elements on one kind of site, as in a solid solution, would usually lower the conductivity, and greatly if their masses differ widely.", "An element's sites are numbered in the order in which the structure lists them.", "Wavevectors q are in the reciprocal axes of the conventional cell.", "The values leave out spin–orbit coupling.", "The remaining notes are on the crystal's structure and ground state.", "In an intermetallic compound, boride, carbide or silicide of a transition metal, the gap in r²SCAN can be too wide as well as too narrow."], "structure": {"cell": {"a": 4.44, "c": 21.544}, "sites": [["Nb", "3a", 0, 0, 0], ["Nb", "3a", 0, 0, 0.4931], ["Ru", "3a", 0, 0, 0.1235], ["Ru", "3a", 0, 0, 0.6191], ["Ru", "3a", 0, 0, 0.8717], ["Sn", "3a", 0, 0, 0.2535], ["Sn", "3a", 0, 0, 0.7425]], "relaxed_in": "r²SCAN", "starting_structure": "a calculated one from the Open Quantum Materials Database"}, "values": {"conductivity_W_per_m_K": 10, "conductivity_by_axis_W_per_m_K": {"a": 10, "b": 10, "c": 9.7}, "isotopically_pure_conductivity_W_per_m_K": 11, "conductivity_in_100_nm_grains_W_per_m_K": 6.2, "conductivity_by_axis_within_one_100_nm_grain_W_per_m_K": {"a": 6.4, "b": 6.4, "c": 5.9}, "frequency_below_which_heat_is_carried_in_100_nm_grains_cm-1": {"50%": 93, "90%": 189}, "percent_of_heat_by_the_lowest_three_branches_in_100_nm_grains": 59, "lattice_thermal_diffusivity_mm2_per_s": 4.6, "isochoric_heat_capacity_MJ_per_m3_K": 2.22, "heat_carriers": {"median_free_path_nm": 48, "median_speed_km_per_s": 2.8, "median_lifetime_ps": 14, "percent_of_heat_capacity_that_carries_half_the_heat": 1.4}, "frequency_below_which_heat_is_carried_cm-1": {"50%": 71, "90%": 170}, "percent_of_heat_by_frequency_cm-1": {"0 to 20": 4, "20 to 40": 21, "40 to 60": 15, "60 to 80": 16, "80 to 100": 13, "100 to 120": 9, "120 to 140": 6, "140 to 160": 4, "160 to 180": 4, "180 to 200": 4, "over 200": 4}, "percent_of_heat_by_branch": {"1": 21, "2": 24, "3": 26, "4": 4, "5": 7, "6": 4, "7 to 21": 14}, "modes_that_carry_the_most_heat": [{"branch": 3, "at": "q = (1/13, 0, 0)", "equivalent_wavevectors": 6, "frequency_cm-1": 39, "speed_km_per_s": 5.7, "lifetime_ps": 58, "percent_of_heat": 4.8}, {"branch": 2, "at": "q = (1/13, 0, 0)", "equivalent_wavevectors": 6, "frequency_cm-1": 20, "speed_km_per_s": 3.0, "lifetime_ps": 130, "percent_of_heat": 3.0}, {"branch": 3, "at": "q = (1/13, 0, 1/3)", "equivalent_wavevectors": 6, "frequency_cm-1": 48, "speed_km_per_s": 5.6, "lifetime_ps": 40, "percent_of_heat": 2.6}, {"branch": 3, "at": "q = (0, 1/13, 1/3)", "equivalent_wavevectors": 6, "frequency_cm-1": 48, "speed_km_per_s": 5.5, "lifetime_ps": 38, "percent_of_heat": 2.3}, {"branch": 1, "at": "q = (1/13, 0, 0)", "equivalent_wavevectors": 6, "frequency_cm-1": 20, "speed_km_per_s": 2.9, "lifetime_ps": 94, "percent_of_heat": 2.1}, {"branch": 3, "at": "q = (0, 0, 1/3)", "equivalent_wavevectors": 2, "frequency_cm-1": 30, "speed_km_per_s": 5.7, "lifetime_ps": 92, "percent_of_heat": 2.0}, {"branch": 3, "at": "q = (1/13, 1/13, 1/3)", "equivalent_wavevectors": 12, "frequency_cm-1": 71, "speed_km_per_s": 5.3, "lifetime_ps": 20, "percent_of_heat": 1.9}, {"branch": 2, "at": "q = (0, 1/13, 1/3)", "equivalent_wavevectors": 6, "frequency_cm-1": 27, "speed_km_per_s": 3.1, "lifetime_ps": 66, "percent_of_heat": 1.3}], "heat_capacity_weighted_anharmonic_linewidth_percent_of_frequency": 0.48, "cubic_forces_at_classical_thermal_displacements_percent_of_harmonic": 13, "four_phonon_percent_of_heat_carrying_phonons_scattering": 3, "tunnelling_percent_of_conductivity": 1}, "ground_state": {"method": "r²SCAN", "program": "dft", "energy_above_hull_meV_per_atom": 0, "magnetic_order": "none"}, "notes_on_the_results": {"notes": ["The conductivity would be 3% higher without four-phonon scattering, and 1% lower in the relaxation-time approximation.", "Our own correction for the longest sound waves, which phono3py's mesh samples poorly, gives 10% of the conductivity.", "By the fitted force constants, the lowest optical mode at Γ is 117 cm⁻¹, moving the atoms mostly perpendicular to c, with 55% of its kinetic energy on Sn (32% on Sn2 and 24% on Sn1) and 37% on Ru (24% on Ru2 and 11% on Ru1); and the lowest mode of the waves that double the cell, at q = (0, 0, 3/2), is 60 cm⁻¹, moving the atoms mostly perpendicular to c, with 53% of its kinetic energy on Ru (23% on Ru3 and 19% on Ru2), 30% on Sn (24% on Sn1) and 18% on Nb (15% on Nb2). A mode can be low because its atoms are heavy, so these shares needn't show which atom is held most loosely.", "A separate calculation of its harmonic spectrum, by frozen waves, found no imaginary mode at its own wavevectors."]}, "run_times": {"this_property": ["Drawing of randomly displaced supercells: 2 s on 4 vCPUs (AMD EPYC).", "r²SCAN single point, 182 runs: from 8 s (21 atoms, 54 k-points) to 52 s (35 atoms, 80 k-points) on 16 vCPUs, summing to 72 min.", "r²SCAN DFPT permittivity and Born charges with their ground state (7 atoms, 196 k-points, further k-points of its own for the field's response): 29 s on 16 vCPUs (AMD EPYC).", "phono3py and FourPhonon, phonon Boltzmann transport with three-phonon scattering and randomly sampled four-phonon processes, after a fit of force constants to given forces (7 atoms, 1,521 three-phonon q-points): 4.1 min on 16 vCPUs (AMD EPYC).", "Together these used 20 vCPU-hours."]}}